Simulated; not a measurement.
{"formula": "RbLi3Se2", "space_group": "C2/m", "property": "Bader charges", "method": {"name": "r²SCAN, with Bader's analysis of the density", "program": "our DFT code", "known_error": "In our tests on over 100 crystals, our DFT code's and VASP's mean charges of an element differed by 0.01 e in the median, and by about 0.3 e at most, in perchlorates, where our DFT code's match a calculation with all the electrons."}, "notes": ["A Bader charge is not an oxidation state: in a salt it's usually smaller, and in an alloy it also counts how the atoms share the space.", "Our own script averages the atoms' charges, and gives any maximum of the density on a bond between two like atoms of a non-metal or metalloid to those atoms.", "The remaining notes are on the crystal's structure and ground state.", "The gap in r²SCAN is typically 20 to 30% too narrow, by our tests."], "structure": {"cell": {"a": 16.7, "b": 4.345, "c": 8.515, "beta": 114.63}, "sites": [["Rb", "4i", 0.1309, 0, 0.0432], ["Li", "4i", 0.0623, 0, 0.394], ["Li", "4i", 0.3111, 0, 0.5411], ["Li", "4i", 0.4018, 0, 0.3626], ["Se", "4i", 0.1976, 0, 0.6659], ["Se", "4i", 0.477, 0, 0.7352]], "relaxed_in": "r²SCAN", "starting_structure": "a calculated one, made by putting other elements into a structure from the Materials Project or the Crystallography Open Database and relaxing it with the learned potential PET-OMat"}, "values": {"mean_charges_e": {"Rb": 0.81, "Li": 0.87, "Se": -1.71}, "mean_basin_volumes_Å3": {"Rb": 30.5, "Li": 3.9, "Se": 48.9}}, "ground_state": {"method": "r²SCAN", "program": "our DFT code", "energy_above_hull_meV_per_atom": 38, "magnetic_order": "none"}, "run_times": {"this_property": ["Our DFT code, r²SCAN single point with Bader charges (12 atoms, 144 k-points): 28 s on 4 vCPUs (Intel Xeon)."]}}